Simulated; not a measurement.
{"title": "F* + H* → HF(g), at an adatom and the nearest rest atom (Ge–F and Ge–H) on Si(111)-2×2 with adatoms", "sort": "recombinative desorption", "process": "epitaxy on Si from the vapour, or its doping, pretreatment or contamination", "equation": "F* + H* → HF(g)", "surface": "Si(111)-2×2 with adatoms: one adatom over a second-layer atom (the T4 site) and one rest atom in each 2×2 unit, as a model of the clean face's larger reconstruction. It is clean but for the reacting site. The site is an adatom and the nearest rest atom (Ge and Ge), of which the first bears F and the second H. In the equation, * marks a group on the surface.", "series": [{"series": "recombinative desorption, as the reaction changes (crystal: Si; face: (111)-2×2 with adatoms; cover of the other sites: none; site: an adatom and the nearest rest atom; site's atoms: Ge and Ge)", "what_changes": "the reaction", "here": "F* + H* → HF(g), at an adatom and the nearest rest atom (Ge–F and Ge–H)"}, {"series": "recombinative desorption, as the face changes (reaction: F* + H* → HF(g); crystal: Si; cover of the other sites: none; site's atoms: Ge and Ge)", "what_changes": "the face", "here": "(111)-2×2 with adatoms, at an adatom and the nearest rest atom (Ge–F and Ge–H)"}, {"series": "recombinative desorption, as the site's atoms change (reaction: F* + H* → HF(g); crystal: Si; face: (111)-2×2 with adatoms; cover of the other sites: none; site: an adatom and the nearest rest atom)", "what_changes": "the site's atoms", "here": "at an adatom and the nearest rest atom (Ge–F and Ge–H)"}], "method": {"slab": "The slab has 8 atomic layers, and was built at the bulk's r²SCAN+rVV10 lattice constants. Its lowest two layers are held, as is the underside's ending of H. The top's reconstruction and cover were chosen, and weren't tested against others. For this record DFT relaxed all but the 36 held atoms of the slab's 113 (Ge₂Si₉₇H₁₃F), in a periodic cell of 13.31 by 13.31 Å at 60° (1.54 nm²) that is 27.5 Å high.", "dft": "Plane-wave PAW DFT in our DFT code, with a cutoff of 570 eV (around which the plane waves fade out), a 2×2 mesh of k-points shifted from Γ by 0.5 and 0.5 of a step, Gaussian smearing of 0.02 eV and a dipole correction. Each gas is one molecule in a box, at the same cutoff. Structures were converged on r²SCAN+rVV10's own forces, to 0.03 eV/Å unless a doubt says otherwise, by our optimiser, in which a learned potential only chooses the next point. Each energy is then a single point with a search for lower electronic states, magnetic ones included. The values in HSE06-D3(BJ), rev-vdW-DF2 and RPBE are such single points on r²SCAN+rVV10's structures, and not those methods' own minima or saddles. RPBE has no dispersion term, so can put a state that dispersion binds, as it does a large adsorbed molecule, far too high.", "search": "Paths were searched with the potential PET-MAD (PET-MAD-S 1.6, learned from r²SCAN without spin), with D3(BJ) added. From 2 choices of reacting atoms it relaxed 96 poses with the bonds half made, tried to climb from 3 of them to saddles, and drove the bonds from 10 other starts, and found 13 paths, repeats included. One of the lowest paths was then tried in DFT. Each saddle has a negative curvature in DFT, and was followed down on both sides. A lower path, or another reaction altogether, may exist.", "zero_point_terms": "They are harmonic, from the vibrations of 11 atoms at and around the reacting bonds, with all the others held. Each is for r²SCAN+rVV10's own states, and needn't suit a method whose value is between others."}, "known_errors": ["This sort of step missed our check against measurements. Against 6 measured barriers to the desorption of H₂ from Si, Ge and diamond, and of HCl and HBr from Ge, with zero-point terms added and the lowest of our mechanisms for each, r²SCAN+rVV10 was off by 0.33 eV on average (15% of their mean size), and too high in 4. On the same structures the error was 0.34 eV (15%) in HSE06-D3(BJ), 0.43 eV (19%) in rev-vdW-DF2, 0.49 eV (21%) in RPBE. Of 8 differences over 0.3 eV between those cases, r²SCAN+rVV10 had the right sign in 8, and was off by 0.63 eV (39%) on average. Most of the references rest on desorption peaks with an assumed prefactor, and are uncertain by about 15%. The largest misses, on diamond, are each for one mechanism. ", "In 94 random steps of this kind, a second search with two to four times the tries found a path more than 0.1 eV lower, or one with no barrier, in 6, where barriers averaged 1.0 eV. Six slower ones hadn't ended, and neither search can find a mechanism that wasn't among its routes.", "On our structures, mostly of non-metals, VASP's single points repeated 133 of r²SCAN+rVV10's barriers to 0.008 eV on average (1% of their mean size), and 159 reaction energies to 0.012 eV (1%). A finer k-mesh moved such values by under 0.01 eV on average (under 1%), and by 0.17 eV at most.", "Energies are electronic ones, extrapolated to no smearing, with no zero-point, thermal or entropy terms and no spin–orbit coupling. They hold for this slab and coverage, and the slab's size wasn't varied for this case."], "reacting_bonds": {"site_and_mechanism": "the two groups join and leave", "bonds_to_form": ["F112–H113"], "bonds_to_break": ["Ge3–H113"], "bonds_free_to_break_or_stay": ["Ge110–F112"]}, "outcome": "One saddle was found on the path.", "values": [{"quantity": "barrier", "definition": "The energy of the saddle less that of the surface before the step. The path itself starts 0.25 eV above the latter, and no barrier between those two was calculated.", "eV": {"r²SCAN+rVV10": 1.76, "HSE06-D3(BJ)": 1.83, "rev-vdW-DF2": 1.72, "RPBE": 1.83}, "agreement": "The slab's 3 methods with dispersion span 0.11 eV, or 6% of r²SCAN+rVV10's value.", "zero_point_term_to_add_eV": {"r²SCAN+rVV10": -0.1}}, {"quantity": "reverse barrier", "definition": "The energy of the saddle less that of the path's end.", "eV": {"r²SCAN+rVV10": 0.39, "HSE06-D3(BJ)": 0.56, "rev-vdW-DF2": 0.36, "RPBE": 0.53}, "agreement": "The slab's 3 methods with dispersion span 0.20 eV, or 51% of r²SCAN+rVV10's value.", "zero_point_term_to_add_eV": {"r²SCAN+rVV10": -0.12}}, {"quantity": "reaction energy", "definition": "The energy of the products apart less that of the surface before the step. It's negative where the step releases energy. The surface after is the lowest of 2 relaxed forms.", "eV": {"r²SCAN+rVV10": 1.38, "HSE06-D3(BJ)": 1.33, "rev-vdW-DF2": 1.09, "RPBE": 0.95}, "agreement": "The slab's 3 methods with dispersion agree on the sign, and span 0.29 eV, or 21% of r²SCAN+rVV10's value. RPBE, without dispersion, has the same sign as r²SCAN+rVV10.", "zero_point_term_to_add_eV": {"r²SCAN+rVV10": -0.02}}, {"quantity": "reaction energy before anything leaves", "definition": "The energy of the path's end less that of the surface before the step.", "eV": {"r²SCAN+rVV10": 1.37, "HSE06-D3(BJ)": 1.27, "rev-vdW-DF2": 1.35, "RPBE": 1.3}, "agreement": "The slab's 3 methods with dispersion agree on the sign, and span 0.10 eV, or 7% of r²SCAN+rVV10's value. RPBE, without dispersion, has the same sign as r²SCAN+rVV10.", "zero_point_term_to_add_eV": {"r²SCAN+rVV10": 0.02}}, {"quantity": "desorption energy of what leaves", "definition": "The energy of the products apart less that of the path's end. It includes the surface's relaxation afterwards, and no barrier to it was searched for.", "eV": {"r²SCAN+rVV10": 0.01, "HSE06-D3(BJ)": 0.06, "rev-vdW-DF2": -0.26, "RPBE": -0.35}, "agreement": "The slab's 3 methods with dispersion disagree on the sign, and span 0.32 eV.", "zero_point_term_to_add_eV": {"r²SCAN+rVV10": -0.04}}], "rate_constants": {"about": "log₁₀ of rates in s⁻¹ over one saddle at one site, by harmonic transition-state theory. Each takes its method's energies, and r²SCAN+rVV10's quantum vibrations of the atoms that the zero-point terms cover, with those under 50 cm⁻¹ raised to that. The spread is that of the methods with dispersion. It isn't the whole error, since tunnelling, other paths, anharmonic motion and the other atoms' entropy are left out. None is given where a barrier is too low for the theory, or from a molecule that the method binds by under 3kT. They haven't been checked against measurements, and aren't rates of growth or etching.", "tables": [{"of": "From the surface before the step over the saddle.", "rates": [{"celsius": 400, "log10_per_second": {"r²SCAN+rVV10": 0.6, "HSE06-D3(BJ)": 0.1, "rev-vdW-DF2": 1.0, "RPBE": 0.1}, "spread_in_decades": 0.9}, {"celsius": 600, "log10_per_second": {"r²SCAN+rVV10": 3.6, "HSE06-D3(BJ)": 3.2, "rev-vdW-DF2": 3.8, "RPBE": 3.1}, "spread_in_decades": 0.6}, {"celsius": 800, "log10_per_second": {"r²SCAN+rVV10": 5.4, "HSE06-D3(BJ)": 5.1, "rev-vdW-DF2": 5.6, "RPBE": 5.1}, "spread_in_decades": 0.5}, {"celsius": 1000, "log10_per_second": {"r²SCAN+rVV10": 6.7, "HSE06-D3(BJ)": 6.4, "rev-vdW-DF2": 6.9, "RPBE": 6.4}, "spread_in_decades": 0.5}]}]}, "notes": ["HSE06-D3(BJ)'s values are less sure, since the program warned of the path's end (dispersion reference change)."], "states": {"about": "All of these are r²SCAN+rVV10's, unless a key names another method. An atom's number is its place in the cell, and a bonded neighbour is any atom within about 1.3 times the sum of the covalent radii, which at a saddle can be a mere contact. Energies count from the surface before the step, with any arriving gas far away. An imaginary wavenumber is from DFT's curvature along a direction that the optimiser's model gave, so its size is a lower limit. Stiff vibrations are the harmonic ones above 1300 cm⁻¹, of the atoms around the reacting bonds alone. Bader's charges are left out where their basins were doubtful, and on a slab with covalent bonds between like atoms, where their signs can mislead. Löwdin's are on another scale, and are too positive by the electrons that their orbitals miss, as their mean shows. Atoms' moments are Hirshfeld's. A slab's gap and edges are those of the whole thin slab at its k-points, surface states and underside included, so they aren't the material's own. Those points omit Γ, so they can overstate even the slab's gap, and serve only to compare states. Where a molecule has no bound empty level, its LUMO is a state of its box. The dipole is the whole cell's, and is positive where its positive end is on top.", "in_order": [{"state": "the surface before the step", "is": "a minimum", "energy_eV": 0.0, "lengths_Å": {"F112–H113": 4.7, "Ge3–H113": 1.54, "Ge110–F112": 1.75}, "stiff_vibrations_per_cm": [2068], "bonded_neighbours_Å": {"Ge3": "H113 1.54, Si15 2.37, Si17 2.37, Si14 2.37", "Ge110": "F112 1.75, Si2 2.55, Si6 2.55, Si4 2.55, Si16 2.72", "F112": "Ge110 1.75", "H113": "Ge3 1.54"}, "loewdin_charges_e": {"Ge3": 0.03, "Ge110": 0.56, "F112": -0.47, "H113": -0.01, "mean of all atoms": 0.04}, "gap_eV": {"r²SCAN+rVV10": 0.73, "HSE06-D3(BJ)": 1.04}, "band_edges_from_the_vacuum_eV": {"r²SCAN+rVV10": {"highest_filled": -5.37, "lowest_empty": -4.65}, "HSE06-D3(BJ)": {"highest_filled": -5.52, "lowest_empty": -4.48}}, "dipole_e_Å": -0.45}, {"state": "the path's start", "is": "a minimum", "energy_eV": 0.25, "lengths_Å": {"F112–H113": 4.73, "Ge3–H113": 1.54, "Ge110–F112": 1.76}}, {"state": "the saddle", "is": "a saddle", "energy_eV": 1.76, "lengths_Å": {"F112–H113": 1.19, "Ge3–H113": 1.79, "Ge110–F112": 2.08}, "angles_deg": {"Ge3–H113–F112": 158, "Ge110–F112–H113": 118}, "imaginary_wavenumber_per_cm": 785, "bonded_neighbours_Å": {"Ge3": "H113 1.79, Si15 2.37, Si14 2.38, Si17 2.38", "Ge110": "F112 2.08, Si2 2.56, Si6 2.56, Si16 2.86", "F112": "H113 1.19, Ge110 2.08", "H113": "F112 1.19, Ge3 1.79"}, "loewdin_charges_e": {"Ge3": -0.18, "Ge110": 0.29, "F112": -0.44, "H113": 0.26, "mean of all atoms": 0.04}, "moments_muB": {"cell": 0.0, "Si8": 0.56, "Si11": 0.56, "Si4": -0.23, "Si109": -0.19}, "gap_eV": {"r²SCAN+rVV10": 0.09, "HSE06-D3(BJ)": 0.17}, "dipole_e_Å": -0.26, "other_bonds_since_the_reactants": "Si4–Ge110 parted"}, {"state": "the path's end", "is": "a minimum", "energy_eV": 1.37, "lengths_Å": {"F112–H113": 0.95, "Ge3–H113": 2.28, "Ge110–F112": 3.1}, "stiff_vibrations_per_cm": [3405], "bonded_neighbours_Å": {"Ge3": "Si15 2.39, Si17 2.40, Si14 2.40", "Ge110": "Si6 2.59, Si2 2.59, Si4 2.64, Si16 2.69", "F112": "H113 0.95", "H113": "F112 0.95"}, "loewdin_charges_e": {"Ge3": -0.27, "Ge110": 0.11, "F112": -0.47, "H113": 0.44, "mean of all atoms": 0.04}, "moments_muB": {"cell": 0.0, "Si8": 0.55, "Si11": 0.55, "Si109": -0.32, "Ge110": -0.21}, "gap_eV": {"r²SCAN+rVV10": 0.2, "HSE06-D3(BJ)": 0.44}, "dipole_e_Å": -0.38}, {"state": "the surface after the step", "is": "a minimum", "bonded_neighbours_Å": {"Ge3": "Si15 2.42, Si14 2.42, Si17 2.42", "Ge110": "Si16 2.49, Si4 2.56, Si2 2.57, Si6 2.57"}, "loewdin_charges_e": {"Ge3": -0.21, "Ge110": 0.08, "mean of all atoms": 0.04}, "gap_eV": {"r²SCAN+rVV10": 0.74, "HSE06-D3(BJ)": 1.05}, "band_edges_from_the_vacuum_eV": {"r²SCAN+rVV10": {"highest_filled": -5.09, "lowest_empty": -4.35}, "HSE06-D3(BJ)": {"highest_filled": -5.2, "lowest_empty": -4.15}}, "dipole_e_Å": -0.2}, {"state": "the leaving gas", "is": "a molecule of HF", "lengths_Å": {"F112–H113": 0.92}, "stiff_vibrations_per_cm": [4092], "bonded_neighbours_Å": {"F112": "H113 0.92", "H113": "F112 0.92"}, "loewdin_charges_e": {"F112": -0.46, "H113": 0.53, "mean of all atoms": 0.04}, "homo_lumo_gap_eV": {"r²SCAN+rVV10": 9.74, "HSE06-D3(BJ)": 10.74}}]}, "structures": {"about": "Positions in Å of the reacting groups and the atoms that hold them, with the vacuum along +z. The slab is periodic in its plane, so two bonded atoms may be printed a cell apart. The minima and saddles are r²SCAN+rVV10's.", "the path's start": "Si2 8.97 0.15 17.66; Ge3 5.55 1.92 17.80; Si4 12.02 1.92 17.66; Si6 8.97 3.69 17.66; Si14 6.66 -0.02 17.04; Si15 3.31 1.92 17.03; Si16 9.98 1.92 16.45; Si17 6.66 3.86 17.04; Ge110 9.98 1.92 19.19; F112 9.99 1.92 20.94; H113 5.54 1.92 19.33", "the saddle": "Si2 8.86 0.13 17.66; Ge3 5.59 1.92 18.00; Si4 12.12 1.92 17.78; Si6 8.86 3.71 17.66; Si14 6.61 0.04 16.96; Si15 3.40 1.92 17.08; Si16 10.05 1.92 16.65; Si17 6.61 3.81 16.96; Ge110 9.35 1.92 19.42; F112 7.45 1.92 20.27; H113 6.51 1.92 19.54", "the path's end": "Si2 8.90 0.13 17.66; Ge3 5.55 1.91 18.18; Si4 12.06 1.91 17.68; Si6 8.92 3.72 17.65; Si14 6.60 0.08 17.05; Si15 3.44 1.90 17.06; Si16 9.99 1.92 16.55; Si17 6.61 3.74 17.04; Ge110 9.92 1.92 19.23; F112 7.29 2.01 20.87; H113 6.61 1.97 20.20"}, "run_times": ["relaxations with the learned potential PET-MAD and D3(BJ) (113 atoms): 44 s on 8 vCPUs (AMD EPYC).", "search for the step's paths with the learned potential PET-MAD and D3(BJ) (113 atoms): 752 s on 16 vCPUs (AMD EPYC).", "r²SCAN+rVV10 relaxation in our DFT code, with the learned potential PET-MAD choosing the steps, 3 runs (111 to 113 atoms): 122 to 526 s each on 16 vCPUs (AMD EPYC, Intel Xeon).", "r²SCAN+rVV10 single point in our DFT code, with a search for lower electronic states, 7 runs (111 to 113 atoms): 236 to 1,117 s each on 16 vCPUs (AMD EPYC, Intel Xeon, Intel Xeon 6975P-C).", "r²SCAN+rVV10 search for saddles and their ends in our DFT code, with the learned potential PET-MAD choosing the steps (113 atoms): 1,414 s on 16 vCPUs (AMD EPYC).", "r²SCAN+rVV10 relaxation of a molecule in our DFT code, with the learned potential PET-MAD choosing the steps (2 atoms): 12 s on 8 vCPUs (AMD EPYC).", "r²SCAN+rVV10 single point of a molecule in our DFT code, with a search for lower electronic states (2 atoms): 194 s on 8 vCPUs (Intel Xeon).", "rev-vdW-DF2 single point of a molecule in our DFT code, with a search for lower electronic states (2 atoms): 14 s on 8 vCPUs (AMD EPYC 9755).", "RPBE single point of a molecule in our DFT code, with a search for lower electronic states (2 atoms): 7 s on 8 vCPUs (AMD EPYC 9755).", "HSE06-D3(BJ) single point of a molecule in our DFT code, with a search for lower electronic states (2 atoms): 14 s on 8 vCPUs (AMD EPYC 9755).", "rev-vdW-DF2 single point in our DFT code, with a search for lower electronic states (113 atoms): 176 s on 16 vCPUs (AMD EPYC).", "RPBE single point in our DFT code, with a search for lower electronic states (113 atoms): 131 s on 16 vCPUs (AMD EPYC).", "HSE06-D3(BJ) single point in our DFT code, with a search for lower electronic states (113 atoms): 26 s on one H100.", "rev-vdW-DF2 single points on 3 structures in our DFT code, with a search for lower electronic states (113 atoms): 1,186 s on 16 vCPUs (AMD EPYC 9755).", "RPBE single points on 3 structures in our DFT code, with a search for lower electronic states (113 atoms): 460 s on 16 vCPUs (AMD EPYC).", "HSE06-D3(BJ) single points on 3 structures in our DFT code, with a search for lower electronic states (113 atoms): 117 s on one H100.", "r²SCAN+rVV10 force constants by finite differences in our DFT code, 4 runs (111 to 113 atoms): 856 to 7,699 s each on 16 vCPUs (AMD EPYC, AMD EPYC 9755, Intel Xeon).", "r²SCAN+rVV10 force constants by finite differences in our DFT code (2 atoms): 83 s on 8 vCPUs (Intel Xeon)."]}